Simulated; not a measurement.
{"formula": "Tl2PdBr3Cl", "space_group": "Amm2", "property": "Bader charges", "method": {"name": "r²SCAN+rVV10, with Bader's analysis of the density", "program": "our DFT code", "known_error": "In our tests on over 100 crystals, our DFT code's and VASP's mean charges of an element differed by 0.01 e in the median, and by about 0.3 e at most, in perchlorates, where our DFT code's match a calculation with all the electrons."}, "notes": ["A Bader charge is not an oxidation state: in a salt it's usually smaller, and in an alloy it also counts how the atoms share the space.", "Our own script averages the atoms' charges, and gives any maximum of the density on a bond between two like atoms of a non-metal or metalloid to those atoms.", "The values leave out spin–orbit coupling."], "caution": "The crystal's structure or ground state is in some doubt; see the notes after the results.", "values": {"mean_charges_e": {"Tl": 0.71, "Pd": 0.5, "Br": -0.46, "Cl": -0.56}, "mean_basin_volumes_Å3": {"Tl": 30.4, "Pd": 22.3, "Br": 33.9, "Cl": 28.5}}, "structure": {"cell": {"a": 4.228, "b": 10.113, "c": 10.563}, "sites": [["Tl", "4d", 0, 0.2413, 0], ["Pd", "2b", 0.5, 0, 0.2501], ["Br", "2b", 0.5, 0, 0.4808], ["Br", "4e", 0.5, 0.2428, 0.2498], ["Cl", "2b", 0.5, 0, 0.0296]], "relaxed_in": "r²SCAN+rVV10", "starting_structure": "a calculated one from the Open Quantum Materials Database"}, "ground_state": {"method": "r²SCAN+rVV10", "program": "our DFT code", "energy_above_hull_meV_per_atom": 11, "magnetic_order": "none"}, "notes_on_the_results": {"notes": ["The basins leave out 6% of the cell, where the density is under 0.001 electrons per bohr³.", "The remaining notes are on the crystal's structure and ground state.", "In our tests on compounds of Rh, Ir, Pd, Pt or Au with oxygen or a halogen, so narrow a gap in r²SCAN+rVV10 was typically 45 to 65% narrower than HSE06's, which may itself be too wide."]}, "run_times": {"this_property": ["Our DFT code, r²SCAN+rVV10 single point with Bader charges (7 atoms, 168 k-points): 31 s on 4 vCPUs (Intel Xeon)."]}}